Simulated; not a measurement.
{"formula": "YSeCl", "space_group": "Pmmn", "property": "refractive index and optical absorption", "method": {"name": "r²SCAN+rVV10 by independent particles, moved to HSE06's gap, without excitons, local fields, phonons or spin–orbit coupling", "program": "dft", "known_error": "In our tests on 54 crystals with direct gaps over 1.2 eV, it missed the refractive index measured below the gap by 3% on average, while Abbe numbers were about a quarter too high, and absorption near the edge was often only half the measured."}, "notes": ["Local fields would lower the index and the absorption most for light polarised perpendicular to its layers. In our tests on four layered semiconductors, that index less the one within the layers was 0.2 to 0.6 too high, so a large birefringence may be half the real one, and a small one many times too small or of the wrong sign.", "The onsets share the error of HSE06's gap. In our tests on 150 semiconductors to which it gave 1 to 4 eV, HSE06 missed the measured gap by 0.3 eV on average, and was up to about 1 eV too narrow in ionic ones.", "The remaining notes are on the crystal's structure and ground state.", "The gap in r²SCAN+rVV10 is typically 20 to 30% too narrow, by our tests."], "caution": "Some of these results are doubtful; see the notes after them.", "values": {"refractive_index_at_long_wavelengths": 2.17, "electronic_permittivity": 4.7, "refractive_index_at_589_nm": 2.28, "refractive_index_at_589_nm_by_polarisation": {"along a": 2.24, "along b": 2.44, "along c": 2.13}, "birefringence_at_long_wavelengths": 0.236, "birefringence_at_589_nm": 0.311, "abbe_number": 14, "onset_of_direct_absorption_at_1_per_μm_eV": 3.83, "onset_above_band_gap_eV": 0.66, "onset_of_direct_absorption_at_10_per_μm_eV": 3.99, "direct_absorption_at_589_nm_per_μm": 0, "efficiency_of_an_ideal_solar_cell_0.5_μm_thick_by_direct_absorption_percent": 0.3}, "structure": {"origin_choice": 2, "cell": {"a": 4.042, "b": 5.61, "c": 7.55}, "sites": [["Y", "2a", 0.25, 0.25, 0.1571], ["Se", "2b", 0.25, 0.75, 0.1121], ["Cl", "2b", 0.25, 0.75, 0.6137]], "relaxed_in": "r²SCAN+rVV10", "starting_structure": "a calculated one, made by putting other elements into a structure from the Materials Project or the Crystallography Open Database and relaxing it with the learned potential PET-OMat"}, "ground_state": {"method": "r²SCAN+rVV10", "program": "dft", "energy_above_hull_meV_per_atom": 11, "magnetic_order": "none"}, "notes_on_the_results": {"notes": ["Every transition is moved up by 0.54 eV, which makes the least direct gap 3.25 eV, as in HSE06. The band gap in HSE06 is 3.17 eV, and without phonons nothing is absorbed between the two.", "The transition across r²SCAN+rVV10's least direct gap, at Γ, is forbidden or nearly so: its Kane energy 2|p|²/m is under 0.01 eV. The first transition at that point whose mean Kane energy is 1 eV or more lies 0.61 eV higher.", "Direct absorption that is under 1 per μm, but can still matter in a thick piece, begins at the least direct gap of 3.25 eV.", "Some polarisation reaches 1 per μm at 3.82 eV, and at 4.00 eV all of them do, a spread of 0.17 eV. By axis, it is first reached at 3.84 eV along a, 3.82 eV along b and 4.00 eV along c.", "Up to 10 eV, the mean ε₂, smoothed by 0.1 eV, has peaks of 7.1 at 4.4 eV and 6.6 at 7.8 eV.", "Sunlight (AM1.5G) offers 1.1 mA/cm² above the band gap of 3.17 eV, of which a film 500 nm thick on a mirror, with no reflection at its front, absorbs 0.1 by direct transitions. With only the radiative loss of a perfect absorber with that gap, a film's efficiency would be 0.3%.", "Spin–orbit coupling, which is left out, narrows the band gap by 0.07 eV, and may move the onsets by as much.", "The remaining notes are on the crystal's structure and ground state.", "Learned potentials relaxed some other structures of this formula and put them higher, and DFT didn't calculate them, so one may still be lower."]}, "run_times": {"this_property": ["HSE06 single point with band energies (6 atoms, 64 k-points, bands at 1 k-point): 9 s on 16 vCPUs (Intel Xeon).", "r²SCAN+rVV10 single point with independent-particle optics (6 atoms, 96 k-points, 48-point k-mesh for the optics, 75 bands, k·p interpolation between the k-points): 40 s on 4 vCPUs (Intel Xeon).", "r²SCAN+rVV10 single point with independent-particle optics (6 atoms, 96 k-points, 1 k-point for the optics, 24 empty bands): 12 s on 4 vCPUs (Intel Xeon).", "Together these used 5.9 vCPU-minutes."]}}